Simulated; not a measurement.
{"formula": "Li4CoCl6", "space_group": "Cc", "property": "relaxed structure and formation energy", "method": {"name": "r²SCAN+U (U = 2.3 eV on Co)", "program": "dft", "known_error": "On oxides and halides with a U in our tests, it missed measured formation enthalpies by 0.03 eV per atom and volumes by 1% on average. Its competing phases and elements may have used any of our builds. Put on one zero, their energies agreed within 0.13 meV per atom in nine of ten, but about one magnetic run in fifty ended in another state."}, "notes": ["A learned potential took the relaxation's first steps, and DFT finished it. No distortion of lower symmetry was looked for, except any that an order of spins or orbitals brings, so the crystal may be unstable against one.", "The hull is built from a list of measured and predicted phases of these elements, in the same method. Most of those were relaxed by a learned potential and then loosely by DFT, which in a few left the potential's cell as it was.", "The energies of the metals with a U, and of O₂, F₂ and Cl₂, each have a shift that is fitted to measured formation enthalpies.", "A label such as Li1 counts that element's sites, in the structure's order.", "The formation energy is relative to bcc Li, Co's fitted energy and Cl₂'s fitted energy.", "Our list of phases has no other structure of this formula, so none was compared.", "In our tests on five chlorides and bromides, the gap in r²SCAN with a U was up to 1.5 eV too narrow.", "r²SCAN+U can choose the wrong magnetic order, or give one to a crystal that really has none."], "caution": "Some of these results are doubtful; see the notes after them.", "values": {"formation_energy_eV_per_atom": -1.735, "energy_above_hull_meV_per_atom": 56, "band_gap_eV": 3.69, "gap_is_direct": false, "least_direct_gap_eV": 3.71, "density_g_per_cm3": 2.05, "volume_Å3_per_atom": 22.01, "magnetic_order": "antiferromagnetic", "kind_of_order_is_decided_in_this_method": true, "net_moment_μB_per_formula_unit": 0.0, "dimensions_of_bonding": 3, "is_polar": true, "nearest_neighbours_Å": {"Co–Cl": 2.26, "Li–Cl": 2.39}, "neighbours": {"Li1": "4 Cl (1 at 2.39, 2 at 2.42 and 1 at 2.55 Å) [LiCl₄, with angles of 89 to 154°]", "Li2": "4 Cl (1 at 2.40, 1 at 2.49 and 2 at 2.50 Å) [LiCl₄, with angles of 89 to 127°]", "Li3": "5 Cl (4 at 2.42 to 2.55 and 1 at 2.86 Å) [LiCl₅ trigonal bipyramid]", "Li4": "4 Cl (2 at 2.39, 1 at 2.44 and 1 at 2.46 Å) [LiCl₄, with angles of 93 to 123°]", "Co": "4 Cl (2 at 2.26 and 2 at 2.27 Å) [CoCl₄ tetrahedron, angles 104 to 127°]", "Cl1": "4 Li at 2.42 to 2.50 Å", "Cl2": "1 Co at 2.27 Å and 3 Li (1 at 2.49 and 2 at 2.55 Å)", "Cl3": "4 Li (1 at 2.39, 1 at 2.40 and 2 at 2.42 Å)", "Cl4": "1 Co at 2.27 Å and 2 Li at 2.46 and 2.86 Å", "Cl5 and Cl6": "1 Co at 2.26 Å and 2 Li at 2.39 to 2.50 Å"}, "shortest_distances_of_other_pairs_Å": {"Li–Co": 3.22, "Li–Li": 3.38}, "lowest_mixture_of_other_formulas": [{"formula": "Li6CoCl8", "space_group": "Fm-3m", "share_of_atoms": 0.909, "formation_energy_eV_per_atom": -1.862, "structure_is_from": "the Materials Project"}, {"formula": "CoCl2", "space_group": "R-3m", "share_of_atoms": 0.091, "formation_energy_eV_per_atom": -1.074, "structure_is_from": "the Materials Project"}], "energy_above_that_mixture_meV_per_atom": 56}, "structure": {"cell": {"a": 11.621, "b": 7.039, "c": 12.3, "beta": 105.71}, "sites": [["Li", "4a", 0, 0.0488, 0], ["Li", "4a", 0.1429, 0.3811, 0.5241], ["Li", "4a", 0.1612, 0.1624, 0.8181], ["Li", "4a", 0.324, 0.2437, 0.1612], ["Co", "4a", 0.397, 0.2776, 0.7437], ["Cl", "4a", 0.0221, 0.2108, 0.6332], ["Cl", "4a", 0.0779, 0.1535, 0.3636], ["Cl", "4a", 0.1544, 0.281, 0.0009], ["Cl", "4a", 0.2759, 0.4938, 0.2809], ["Cl", "4a", 0.3381, -0.0027, 0.8008], ["Cl", "4a", 0.3524, 0.2635, 0.5536]], "relaxed_in": "r²SCAN+U (U = 2.3 eV on Co)", "before_relaxation": {"source": "a calculated one from the Alexandria database", "space_group": "Cc", "cell": {"a": 11.854, "b": 7.191, "c": 12.324, "beta": 107.84}, "sites": [["Li", "4a", 0, 0.0394, 0], ["Li", "4a", 0.1497, 0.3931, 0.5302], ["Li", "4a", 0.1645, 0.1389, 0.8262], ["Li", "4a", 0.3389, 0.2353, 0.1681], ["Co", "4a", 0.4056, 0.2811, 0.7557], ["Cl", "4a", 0.0337, 0.2235, 0.6384], ["Cl", "4a", 0.092, 0.1698, 0.3692], ["Cl", "4a", 0.1598, 0.2713, 0.0069], ["Cl", "4a", 0.3109, 0.4756, 0.3015], ["Cl", "4a", 0.3444, 0.0089, 0.8069], ["Cl", "4a", 0.3593, 0.2795, 0.5664]]}}, "notes_on_the_results": {"notes": ["The crystal's relaxation moved far from the starting structure.", "Through its 4 to 5 Cl, each Li shares edges with 0 to 2 Li and 0 to 1 Co, and corners with 5 to 8 Li (Li–Cl–Li 94 to 153°) and 1 to 2 Co. Through its 4 Cl, Co shares an edge with 1 Li, and corners with 7 Li.", "Occupations of the d shells' natural orbitals, out of 1 for each spin, with U = 2.3 eV on Co: Co, majority 1.00 × 4, 0.99 and minority 0.99 × 2, 0.13, 0.11, 0.10.", "The electrons with a U may settle in several states, and this is the lowest that a search found in this cell.", "The band gap is indirect, from the zone-boundary point k = (1, 0, −0.5) to the zone-boundary point k = (0, 0, 0.5). The least direct gap lies at the zone-boundary point k = (0, 0, 0.5). Here k is in the reciprocal axes of the conventional cell."]}, "run_times": {"relaxation_and_ground_state": ["The learned potential PET-OMat, first guess at the structure, which DFT may not use (22 atoms): 9 s on 4 vCPUs (Intel Xeon).", "r²SCAN+U single point, 19 runs (spin-polarised): from 5 s (22 atoms, 24 k-points, light settings) to 36 s (44 atoms, 12 k-points, light settings) on 16 vCPUs, summing to 5.5 min.", "r²SCAN+U single point, 2 runs (22 atoms, 24 k-points): 20 s (light settings) and 53 s (spin-polarised) on 4 vCPUs (Intel Xeon).", "r²SCAN+U search for the lowest filling of the orbitals, 2 runs (22 atoms, 9 k-points, spin-polarised, light settings): 81 s to 2.4 min each on 4 vCPUs (Intel Xeon).", "r²SCAN+U relaxation (22 atoms, 24 k-points, spin-polarised, 7 steps): 61 s on 16 vCPUs (Intel Xeon).", "r²SCAN+U single point with band energies, 2 runs (22 atoms, 96 k-points, spin-polarised): 2.0 min (bands at 82 k-points) and 2.4 min (bands at 89 k-points) on 16 vCPUs (Intel Xeon).", "Together these used 3.2 vCPU-hours."]}}